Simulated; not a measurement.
{"formula": "Cs2RaAm2O7", "space_group": "I4/mmm", "property": "Bader charges", "method": {"name": "r²SCAN, with Bader's analysis of the density", "program": "our DFT code", "known_error": "In our tests on over 100 crystals, our DFT code's and VASP's mean charges of an element differed by 0.01 e in the median, and by about 0.3 e at most, in perchlorates, where our DFT code's match a calculation with all the electrons."}, "notes": ["Sites are numbered by element in the order of the structure's list, and are given only where an element's atoms differ by 0.05 e or more.", "A Bader charge is not an oxidation state: in a salt it's usually smaller, and in an alloy it also counts how the atoms share the space.", "Our own script averages the atoms' charges, and gives any maximum of the density on a bond between two like atoms of a non-metal or metalloid to those atoms.", "The values leave out spin–orbit coupling.", "The remaining notes are on the crystal's structure and ground state.", "Nearly all the compounds of Am and Ra from which the hull is built are copies of like elements' compounds, so a missing competing phase is likelier than usual.", "A partly filled 5f shell has several states in r²SCAN, and a calculation can end in one that is up to 0.1 eV per atom above the lowest, with another gap and another ranking of the magnetic orders. In our tests against measurement, r²SCAN bound trivalent americium too weakly, by about 0.8 eV for each Am atom, and tetravalent by 0.4. So it can make americium divalent where it really isn't.", "r²SCAN puts the filled 5f levels of americium too high and the empty ones too low, so the real gap may be much wider than r²SCAN's, as it was by 1.5 to 2 eV in our tests of three dioxides.", "With spin–orbit coupling a gap in r²SCAN is usually too narrow, so it needn't be nearer the real one than the gap without.", "r²SCAN can choose the wrong magnetic order, or give one to a crystal that really has none."], "caution": "The crystal's structure or ground state is in some doubt; see the notes after the results.", "structure": {"cell": {"a": 4.377, "c": 23.591}, "sites": [["Cs", "4e", 0, 0, 0.1913], ["Ra", "2a", 0, 0, 0], ["Am", "4e", 0, 0, 0.4081], ["O", "2b", 0, 0, 0.5], ["O", "4e", 0, 0, 0.3252], ["O", "8g", 0, 0.5, 0.0862]], "relaxed_in": "r²SCAN", "starting_structure": "a guess, made by putting other elements into another crystal's structure, with its cell estimated from like compounds, by learned potentials and a fit to DFT's volumes"}, "values": {"mean_charges_e": {"Cs": 0.85, "Ra": 1.62, "Am": 2.4, "O": -1.16}, "charges_of_unlike_sites_e": {"O1": -1.16, "O2": -1.09, "O3": -1.2}, "mean_basin_volumes_Å3": {"Cs": 34.1, "Ra": 25.6, "Am": 14.5, "O": 14.7}}, "ground_state": {"method": "r²SCAN", "program": "our DFT code", "energy_above_hull_meV_per_atom": 0, "magnetic_order": "antiferromagnetic"}, "notes_on_the_results": {"notes": ["The remaining notes are on the crystal's structure and ground state.", "The ground state's moments on americium are the spins alone, without the orbital moments that spin–orbit coupling brings. The real moments on americium, and their order, may be quite different, or they may vanish."]}, "run_times": {"this_property": ["Our DFT code, r²SCAN single point with Bader charges (24 atoms, 100 k-points, spin-polarised): 59 s on 16 vCPUs (Intel Xeon)."]}}